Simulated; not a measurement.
{"formula": "Cs2TlCa2F7", "space_group": "I4/mmm", "property": "spin–orbit splittings at the band edges", "method": {"name": "r²SCAN with spin–orbit coupling", "program": "dft", "known_error": "In our tests on 11 semiconductors with no atom heavier than tellurium, r²SCAN's split-off energies were typically 5% under the measured ones (in Carrier and Wei, arXiv:cond-mat/0403409), while its gaps are usually too narrow, and its spin splittings have had only one test against measurement (Sakano et al., arXiv:1205.3005)."}, "notes": ["The bands, and so the gap, were made self-consistent with spin–orbit coupling, with no atom moved.", "The crystal has an inversion, which with time reversal keeps every level twofold, so no band's spins are split.", "Coordinates of k are in the reciprocal axes of the conventional cell.", "The remaining notes are on the crystal's structure and ground state.", "Without spin–orbit coupling, the gap in r²SCAN of a halide of Tl or Pb is typically about 10% too narrow.", "With spin–orbit coupling a gap in r²SCAN is usually too narrow, so it needn't be nearer the real one than the gap without."], "structure": {"cell": {"a": 4.47, "c": 23.73}, "sites": [["Cs", "4e", 0, 0, 0.1863], ["Tl", "2a", 0, 0, 0], ["Ca", "4e", 0, 0, 0.4064], ["F", "2b", 0, 0, 0.5], ["F", "4e", 0, 0, 0.3115], ["F", "8g", 0, 0.5, 0.0922]], "relaxed_in": "r²SCAN", "starting_structure": "a calculated one from the Alexandria database"}, "values": {"r²SCAN_gap_without_the_coupling_eV": 5.6, "r²SCAN_gap_with_the_coupling_eV": 5.22, "valence_top_at": "zone-boundary point k = (0.5, 0, 0.5)", "conduction_bottom_at": "zone-boundary point k = (0.5, 0, 0.5)", "valence_spin_splitting_meV": 0, "valence_spin_splitting_coefficient_α_eV_Å": 0, "conduction_spin_splitting_meV": 0, "conduction_spin_splitting_coefficient_α_eV_Å": 0}, "ground_state": {"method": "r²SCAN", "program": "dft", "energy_above_hull_meV_per_atom": 36, "magnetic_order": "none"}, "notes_on_the_results": {"notes": ["Without the coupling, the conduction edge at the zone-boundary point k = (0.5, 0, 0.5) has three levels within 2.27 eV. With it, the second pair of levels there lies 1.47 eV higher than the first, and the third 2.67 eV higher. The closest fit to one threefold level has a split-off energy of 1.23 eV. That doesn't count as a value, since levels so far apart may be unrelated, and fit by chance.", "Without the coupling, the valence edge isn't a threefold level that lies clear of the other bands, so it gets no split-off energy."]}, "run_times": {"this_property": ["r²SCAN+SOC single point with band energies (12 atoms, 49 k-points, with a search for the band edges over many further k-points): 21 s on 16 vCPUs (Intel Xeon)."]}}